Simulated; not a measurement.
{"material": "amorphous Al₇₂Si₂₃Y₅ oxide", "family": "silicate, aluminate and oxynitride glasses", "design": {"Al": 72, "Mg": 0, "Sr": 0, "La": 0, "Y": 5, "Sc": 0, "Ta": 0, "Ti": 0, "nitrogen": 0}, "nominal_atomic_percent": {"Al": 27.53, "Si": 8.79, "Y": 1.91, "O": 61.76}, "method": "A learned potential (a NEP fitted to r²SCAN) cooled 16 melts of about 401 atoms from 3440 K at 7 K/ps in LAMMPS. Anions were kept from pairing in the melts, and any percentage of N in the name is of the anions. The densities and neighbours are the potential's, at 300 K, over the 16 that stayed amorphous. The mean coordination counts the anions around a cation, which lie within 2.4 Å of Al, 2.1 Å of Si and 3 Å of Y. The neighbours are counted in the same way. The rest are means over small cells, which the potential quenched faster. r²SCAN in the DFT code relaxed the atoms without spin, in a cell whose volume the potential had set, and HSE06 was run on the result. A gap lies between a cell's highest filled and lowest empty levels at Γ, so tail and defect states count. The formation energy is from the elements' crystals and O₂ and N₂ molecules, with no correction. The quench is many orders of magnitude faster than any real melt's, and the glass has no hydrogen or pores, so a deposited film may be denser or lighter. This composition may crystallise or unmix when it is really melted.", "check_against_measurements": {"summary": "This method's density was compared with 56 measurements on bulk silicate, aluminate and oxynitride glasses, of which 23 were new after the potential's last refit. It was 4% low on average and 11% low at worst, in the only glass with Ta, and a change between two glasses was off by 3.7% (root mean square). Only one glass had Ti, and every one with nitrogen also had Mg, Sr, Sc, Y or La. The number density is the same quantity over the known mean mass, so it has the same errors. No deposited film was compared, and nor was any gap, formation energy or coordination number.", "properties": {"density": {"bar": "met", "least_change_taken_as_resolved": "8%"}, "number density": {"bar": "met", "least_change_taken_as_resolved": "8%"}}}, "density_g_per_cm3": {"mean": 2.907, "standard_error": 0.008}, "atoms_per_nm3": {"mean": 81.472, "standard_error": 0.231}, "mean_coordination": {"mean": 4.441, "standard_error": 0.008}, "formation_energy_ev_per_atom": {"mean": -3.101, "standard_error": 0.007}, "r2scan_gap_ev": {"mean": 4.298, "standard_error": 0.099}, "hse06_gap_ev": {"mean": 5.395, "standard_error": 0.101}, "each_glass_density_g_per_cm3": [2.896, 2.972, 2.893, 2.959, 2.919, 2.923, 2.905, 2.86, 2.917, 2.93, 2.874, 2.855, 2.904, 2.866, 2.922, 2.908], "neighbours": {"Al": {"O": {"number": 4.411, "distance_angstrom": 1.821}}, "Si": {"O": {"number": 4.025, "distance_angstrom": 1.635}}, "Y": {"O": {"number": 6.764, "distance_angstrom": 2.396}}}, "small_cells": {"asked": 6, "relaxed": 6, "with_hse06": 6, "whose_relaxation_ended_early": 0, "with_crystalline_order": 0}, "run_times": ["a learned potential's quench at 7 K/ps in LAMMPS, 4 melts to a run, 4 runs (400 to 403 atoms): 2,579 to 3,887 s each on 4 vCPUs (AMD EPYC).", "a learned potential's quench of 6 small cells in LAMMPS (81 atoms): 257 s on 4 vCPUs (AMD EPYC).", "r²SCAN relaxation, 6 runs (81 atoms): 14 to 72 s each on 16 vCPUs (Intel Xeon).", "r²SCAN single point, 6 runs (81 atoms): 7 to 16 s each on 16 vCPUs (Intel Xeon).", "HSE06 single point, 6 runs (81 atoms): 18 to 46 s each on 16 vCPUs (Intel Xeon)."]}